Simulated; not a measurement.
{"formula": "BaAg2SnS4", "space_group": "I222", "property": "a calculation that gave no result", "of": "the paramagnet's gap, local moments and mass enhancement, from its d electrons' repulsion", "method": {"name": "DFT+DMFT, starting from the crystal as relaxed in r²SCAN", "program": "Quantum ESPRESSO 7.5", "settings": {"double_counting": "fixed", "kelvin": 600, "anion_u": true}, "in_general": "Dynamical mean-field theory solves open d shells' density–density repulsion by quantum Monte Carlo, without magnetic order, spin–orbit coupling or correlations between atoms. It starts from DFT, with a fixed U lowering anions' p levels. U is from linear response (±0.5 eV), and J 70% of the atom's. Gaps are mostly within 1 eV of measurement (Fe₂O₃'s is nearly doubled), γ within about threefold. Some Mott insulators stay metallic. Its bands are r²SCAN's, or PBEsol's if that loop fails, lets a d count run away or loses a high spin. In our tests its gaps on r²SCAN's and PBEsol's bands differed by up to about 0.8 eV, either way. On r²SCAN's its γ was lower in 9 of 10 metals, typically by 15%, and so further below measurement in 8. On r²SCAN's bands over a third of the high-spin oxides of Mn, Fe and Co didn't settle, and so got no values. On PBEsol's, the fluoride MnF₂'s gap is 2 to 4 eV too narrow. Quantum ESPRESSO gives the bands and U. TRIQS gives the orbitals and lattice sums, and w2dynamics the Monte Carlo, which TRIQS repeats. Our own scripts run the loop, fit the self-energy, and derive gaps, masses and γ."}, "notes": ["Its times may leave out other runs that it had begun."], "structure": {"cell": {"a": 6.862, "b": 7.232, "c": 8.188}, "sites": [["Ag", "4i", 0, 0, 0.3134], ["Ba", "2b", 0.5, 0, 0], ["Sn", "2d", 0, 0.5, 0], ["S", "8k", 0.2031, 0.3088, 0.1701]], "relaxed_in": "r²SCAN", "starting_structure": "a measured one from the Crystallography Open Database"}, "notes_on_the_results": {"notes": ["In PBEsol without spin, the d shell of Ag has under 0.25 states in the nearest 1.5 eV of the filled bands or of the empty ones. That is this method's cut-off, so it finds no open shell to correlate."]}, "run_times": {"this_calculation": ["Quantum ESPRESSO, PBEsol ground state with its orbital projections (8 atoms): 19 s on 16 vCPUs (AMD EPYC)."]}}